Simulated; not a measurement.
{"material": "amorphous SiO₂/largely crystalline HfO₂ with an oxide layer of 75% Ba and 25% Nb", "family": "dipole layers between amorphous silica and largely crystalline hafnia", "design": {"dopant": "Nb", "codopant": "Ba", "share": 75}, "added_cations_1e14_per_cm2": {"Ba": 5.44, "Nb": 1.81}, "method": "Learned potentials made this structure. NEP89 quenched the two films, and PET-MAD relaxed them, and then, with every mass set to 25 u, melted the middle of the stack at 5000 K, held it at 3200 K for 4.5 ps, cooled it to 1400 K in 9 ps and then to 100 K, and relaxed it. r²SCAN at 500 eV (PAW, Γ point, dipole correction) then relaxed it for up to 12 steps, towards 0.12 eV/Å. Atoms tagged 0 stayed where the potentials put them, and those tagged 2 moved as one body. The undoped stacks' and crystalline oxides' values were calculated beforehand in the DFT code, with the same PAW files. A threshold shift is the vacuum step of a blank, which is the same stack with a layer of HfO₂, less this stack's.", "check_against_measurements": "This method missed its check: for six elements, differences between mean shifts were 0.32 V off, where 0.25 was allowed and predicting no change gives 0.44. That supports a large change's direction, and not its size. The other quantities are unchecked. No measured shift was compared for Ba. No measured shift was compared for Nb.", "limits": "There is no silicon channel, gate metal or fixed charge, and the layer was put at the interface by hand. The potentials have no explicit long-range electrostatics. PET-MAD's energies favour large dipoles more than r²SCAN's do, so it probably exaggerates differences between layers. The slab's free faces can set its gap. The melt's height is fixed by an assumed volume for each oxide, which the added thickness mostly repeats.", "note": "This is one small glass. Its step scatters from glass to glass by 0.6 to 1.2 V, depending on the layer, so only the mean of many is a prediction. A state's shares are as the DFT code divides it among the atoms, and another division would give other shares.", "zero_of_the_shifts": "The blank only adds HfO₂ to HfO₂, which should shift nothing, yet its vacuum step lies 0.26 ± 0.05 V from that of the stack with no layer, for an unknown cause. So the zero of these shifts is unsure by about that much, and those from the blank were mostly more negative than the measured ones.", "threshold_shift_of_all_cells_V": {"mean": -1.18, "standard_error": 0.075, "cells": 127, "mean_from_the_stack_with_no_layer": -0.92}, "r2SCAN": {"vacuum_step_hafnia_less_silica_eV": 0.275, "slab_gap_eV": 3.09, "highest_filled_state_shares": {"Si": 0.0, "O": 0.95, "Hf": 0.05, "Ba": 0.0, "Nb": 0.0}, "lowest_empty_state_shares": {"Si": 0.01, "O": 0.31, "Hf": 0.05, "Ba": 0.01, "Nb": 0.62}, "threshold_shift_V": -1.236, "largest_force_left_eV_per_angstrom": 0.074, "dopants": {"Ba": {"effective_coordination_number": 5.99, "oxygen_bond_angstrom": 2.733, "share_of_its_oxygens_on_Si": 0.48, "share_of_its_oxygens_on_Hf": 0.66}, "Nb": {"effective_coordination_number": 5.07, "oxygen_bond_angstrom": 1.966, "share_of_its_oxygens_on_Si": 0.33, "share_of_its_oxygens_on_Hf": 0.67}}, "Si_O_Si_bridges": 42, "oxygens_on_one_Si": 12, "O_O_bonds": 0}, "structure_from_the_learned_potentials": {"cell_angstrom": [10.5, 10.5, 30.0], "elements": "Si O Si O O Si Si O Si O O O O Si O Si O O O O Si O Si O O Si Si Si O O O O Si O O Si O O O Si O O O Si O Si O O O O O O O Si Si O O O O O O O Si Si Si O Si O O Si O O Hf Hf Hf Hf Hf O O O Hf Hf O Hf Hf O O O O O O Hf O O O O O O Hf Hf O Hf O O O O O O Hf O O O Hf O Hf O Hf Hf O O O O O Hf O Hf O O O O O Hf Hf O Hf Hf O O O O O O O O O O O O O O Ba Ba O O O Ba Nb Ba O O Ba Nb Ba", "tags": "1111001010010000000001011110000101010010101000101011001100011111111100112221222221112211211212121111121211121212221211212212121212211221211121221111111111111111111", "positions_angstrom": [[7.014, 4.75, 9.283], [6.095, 1.897, 16.058], [0.435, 1.368, 11.735], [0.239, 8.806, 15.39], [0.617, 8.298, 5.954], [5.634, 7.336, 8.634], [4.042, 4.016, 10.264], [6.863, 6.361, 9.084], [10.145, 7.316, 14.912], [8.092, 10.269, 8.03], [0.619, 5.64, 6.09], [4.848, 7.921, 9.91], [3.835, 1.949, 5.464], [0.667, 4.243, 6.92], [4.625, 6.351, 7.808], [8.202, 0.136, 6.436], [4.425, 3.103, 7.705], [7.179, 9.641, 5.624], [0.771, 4.534, 8.518], [8.822, 2.155, 8.664], [4.677, 1.736, 8.544], [5.549, 4.346, 9.809], [8.435, 2.931, 7.298], [2.28, 8.89, 10.185], [7.696, 3.096, 12.816], [3.252, 5.547, 12.712], [3.045, 1.415, 15.658], [1.352, 7.004, 6.55], [7.817, 1.752, 6.313], [5.42, 7.312, 5.462], [9.778, 3.491, 6.598], [0.32, 7.108, 13.364], [3.579, 0.453, 6.107], [8.175, 8.76, 12.1], [2.006, 3.444, 6.487], [3.658, 8.339, 10.936], [9.753, 10.49, 5.955], [1.272, 7.04, 8.183], [3.319, 6.945, 11.794], [5.799, 8.831, 6.028], [4.218, 9.361, 12.012], [2.869, 7.014, 6.001], [1.645, 1.417, 12.716], [7.788, 0.97, 9.079], [6.238, 1.427, 8.868], [0.658, 9.84, 6.452], [8.098, 4.31, 10.4], [2.009, 0.063, 5.897], [0.684, 6.197, 10.688], [0.725, 9.852, 8.061], [8.034, 0.36, 10.53], [10.084, 8.991, 10.206], [3.978, 0.544, 7.685], [3.627, 3.347, 6.309], [0.405, 5.846, 12.286], [0.891, 0.706, 10.284], [5.976, 8.555, 7.622], [4.214, 4.76, 5.71], [7.401, 4.099, 7.82], [1.719, 5.04, 12.773], [9.541, 5.004, 12.46], [3.969, 2.359, 9.965], [8.754, 3.697, 11.793], [1.448, 5.77, 9.308], [9.01, 9.721, 11.164], [6.43, 2.997, 18.535], [0.95, 9.714, 9.646], [9.973, 2.642, 11.45], [4.566, 9.791, 5.546], [4.319, 6.324, 6.206], [9.875, 0.089, 12.311], [2.916, 5.064, 9.665], [6.88, 4.479, 23.006], [9.467, 2.725, 24.104], [4.217, 9.728, 24.097], [2.665, 4.502, 19.121], [9.469, 9.725, 24.102], [8.32, 0.979, 24.53], [5.47, 6.226, 22.521], [2.749, 6.228, 22.717], [1.633, 4.478, 23.008], [5.724, 6.166, 20.219], [5.917, 8.109, 20.739], [10.089, 6.318, 17.997], [9.466, 6.224, 24.104], [5.511, 4.481, 24.481], [2.652, 8.15, 20.638], [1.303, 1.068, 20.704], [0.26, 7.98, 24.47], [1.726, 6.155, 18.439], [4.042, 2.746, 19.004], [1.633, 7.979, 23.001], [4.172, 4.989, 20.271], [8.319, 4.478, 24.532], [1.64, 4.333, 20.909], [0.26, 4.474, 24.478], [8.6, 7.705, 14.573], [7.494, 6.029, 19.277], [2.176, 8.187, 18.606], [4.264, 9.344, 20.813], [3.522, 4.534, 17.202], [6.882, 7.973, 23.002], [6.748, 10.0, 14.211], [2.746, 2.73, 22.721], [9.011, 2.352, 19.906], [4.025, 0.902, 20.713], [8.433, 4.754, 17.291], [0.222, 2.72, 22.522], [5.504, 2.475, 20.45], [8.001, 6.224, 22.71], [9.4, 0.466, 17.678], [5.467, 2.736, 22.521], [6.883, 0.978, 23.003], [2.746, 9.729, 22.709], [0.344, 2.884, 20.378], [5.509, 0.98, 24.469], [8.115, 4.024, 19.238], [4.134, 6.227, 16.249], [8.32, 7.971, 24.53], [10.008, 4.746, 19.366], [7.996, 2.73, 22.716], [3.07, 7.982, 24.528], [5.85, 7.244, 15.762], [4.217, 2.73, 24.107], [3.657, 1.281, 17.177], [1.631, 0.978, 23.003], [6.728, 4.263, 20.866], [3.07, 0.977, 24.528], [0.163, 8.091, 18.794], [0.219, 9.729, 22.517], [5.51, 7.979, 24.474], [8.582, 9.657, 14.008], [2.742, 1.085, 19.091], [3.069, 4.482, 24.538], [4.218, 6.229, 24.106], [7.032, 6.292, 17.228], [5.469, 9.724, 22.514], [3.853, 9.624, 18.88], [1.509, 10.174, 17.993], [1.519, 2.757, 18.722], [0.226, 6.224, 22.524], [5.228, 6.601, 18.23], [0.26, 0.973, 24.476], [7.993, 9.726, 22.72], [1.41, 1.241, 15.77], [8.519, 7.53, 17.355], [4.046, 4.332, 11.893], [3.882, 5.938, 14.139], [3.736, 2.79, 15.187], [9.408, 0.583, 15.093], [8.364, 2.971, 15.391], [9.228, 10.069, 20.104], [0.036, 6.191, 15.965], [3.694, 0.18, 14.831], [3.09, 7.81, 16.76], [2.03, 9.515, 13.464], [5.031, 3.068, 17.023], [5.43, 9.75, 16.666], [5.885, 4.626, 16.292], [6.735, 1.031, 20.891], [5.178, 1.65, 13.189], [0.172, 10.47, 16.561], [6.066, 7.575, 13.206]]}, "structure_after_r2SCAN": {"cell_angstrom": [10.5, 10.5, 30.0], "elements": "Si O Si O O Si Si O Si O O O O Si O Si O O O O Si O Si O O Si Si Si O O O O Si O O Si O O O Si O O O Si O Si O O O O O O O Si Si O O O O O O O Si Si Si O Si O O Si O O Hf Hf Hf Hf Hf O O O Hf Hf O Hf Hf O O O O O O Hf O O O O O O Hf Hf O Hf O O O O O O Hf O O O Hf O Hf O Hf Hf O O O O O Hf O Hf O O O O O Hf Hf O Hf Hf O O O O O O O O O O O O O O Ba Ba O O O Ba Nb Ba O O Ba Nb Ba", "tags": "1111001010010000000001011110000101010010101000101011001100011111111100112221222221112211211212121111121211121212221211212212121212211221211121221111111111111111111", "positions_angstrom": [[7.017, 4.753, 9.278], [5.977, 2.102, 15.855], [0.442, 1.398, 11.703], [-0.003, 9.012, 15.167], [0.617, 8.298, 5.954], [5.634, 7.336, 8.634], [4.038, 4.025, 10.247], [6.863, 6.361, 9.084], [10.067, 7.435, 14.783], [8.092, 10.269, 8.03], [0.619, 5.64, 6.09], [4.852, 7.94, 9.891], [3.835, 1.949, 5.464], [0.667, 4.243, 6.92], [4.625, 6.351, 7.808], [8.202, 0.136, 6.436], [4.425, 3.103, 7.705], [7.179, 9.641, 5.624], [0.771, 4.534, 8.518], [8.822, 2.155, 8.664], [4.677, 1.736, 8.544], [5.557, 4.337, 9.809], [8.435, 2.931, 7.298], [2.293, 8.947, 10.142], [7.656, 3.156, 12.752], [3.211, 5.595, 12.652], [2.928, 1.694, 15.365], [1.352, 7.004, 6.55], [7.817, 1.752, 6.313], [5.42, 7.312, 5.462], [9.778, 3.491, 6.598], [0.291, 7.188, 13.26], [3.579, 0.453, 6.107], [8.176, 8.789, 12.049], [2.006, 3.444, 6.487], [3.645, 8.357, 10.902], [9.753, 10.49, 5.955], [1.272, 7.04, 8.183], [3.237, 6.951, 11.674], [5.799, 8.831, 6.028], [4.22, 9.354, 11.984], [2.869, 7.014, 6.001], [1.685, 1.446, 12.638], [7.788, 0.97, 9.079], [6.238, 1.427, 8.868], [0.658, 9.84, 6.452], [8.124, 4.338, 10.365], [2.009, 0.063, 5.897], [0.66, 6.203, 10.651], [0.725, 9.852, 8.061], [8.037, 0.379, 10.527], [10.095, 9.001, 10.186], [3.978, 0.544, 7.685], [3.627, 3.347, 6.309], [0.382, 5.886, 12.252], [0.863, 0.751, 10.232], [5.976, 8.555, 7.622], [4.214, 4.76, 5.71], [7.401, 4.099, 7.82], [1.687, 5.071, 12.742], [9.528, 5.034, 12.436], [3.973, 2.36, 9.958], [8.758, 3.726, 11.766], [1.448, 5.771, 9.298], [9.035, 9.744, 11.143], [6.361, 3.312, 18.297], [0.949, 9.747, 9.641], [9.97, 2.669, 11.43], [4.566, 9.791, 5.546], [4.319, 6.324, 6.206], [9.902, 0.115, 12.267], [2.919, 5.055, 9.617], [6.818, 4.802, 22.762], [9.405, 3.049, 23.86], [4.155, 10.051, 23.853], [2.638, 4.772, 18.908], [9.407, 10.049, 23.858], [8.258, 1.302, 24.286], [5.409, 6.55, 22.277], [2.687, 6.551, 22.472], [1.571, 4.802, 22.764], [5.634, 6.439, 20.016], [5.784, 8.412, 20.458], [10.023, 6.597, 17.862], [9.404, 6.548, 23.859], [5.449, 4.805, 24.236], [2.577, 8.463, 20.411], [1.205, 1.375, 20.437], [0.198, 8.304, 24.226], [1.691, 6.446, 18.269], [3.983, 2.99, 18.697], [1.571, 8.302, 22.756], [4.215, 5.062, 20.076], [8.257, 4.802, 24.288], [1.601, 4.651, 20.662], [0.198, 4.797, 24.234], [8.502, 7.656, 14.426], [7.384, 6.338, 19.06], [2.093, 8.481, 18.385], [4.177, 9.681, 20.585], [3.401, 4.75, 16.94], [6.82, 8.297, 22.758], [6.7, 10.034, 14.118], [2.684, 3.054, 22.476], [8.951, 2.65, 19.676], [3.925, 1.23, 20.46], [8.389, 5.057, 17.117], [0.16, 3.044, 22.278], [5.391, 2.818, 20.211], [7.939, 6.548, 22.466], [9.395, 0.969, 17.452], [5.405, 3.06, 22.277], [6.821, 1.302, 22.758], [2.684, 10.052, 22.465], [0.276, 3.218, 20.151], [5.447, 1.303, 24.225], [8.032, 4.305, 19.052], [4.043, 6.485, 16.12], [8.258, 8.295, 24.286], [9.907, 5.073, 19.249], [7.934, 3.054, 22.471], [3.008, 8.306, 24.283], [5.751, 7.494, 15.606], [4.155, 3.053, 23.862], [3.488, 1.6, 16.9], [1.569, 1.302, 22.758], [6.705, 4.577, 20.65], [3.008, 1.3, 24.284], [0.087, 8.397, 18.582], [0.157, 10.053, 22.272], [5.449, 8.302, 24.229], [8.534, 9.687, 13.951], [2.63, 1.376, 18.835], [3.007, 4.805, 24.293], [4.156, 6.552, 23.862], [6.964, 6.558, 17.031], [5.407, 10.048, 22.27], [3.742, 9.93, 18.645], [1.421, 10.444, 17.724], [1.452, 3.093, 18.492], [0.164, 6.547, 22.279], [5.07, 6.806, 18.031], [0.198, 1.297, 24.232], [7.931, 10.049, 22.476], [1.288, 1.515, 15.494], [8.459, 7.796, 17.151], [4.024, 4.377, 11.859], [3.836, 6.101, 14.033], [3.656, 3.034, 14.861], [9.266, 0.764, 14.892], [8.285, 3.134, 15.359], [9.163, 10.446, 19.903], [0.061, 6.393, 15.869], [3.608, 0.405, 14.648], [2.982, 8.105, 16.505], [2.051, 9.504, 13.444], [4.916, 3.316, 16.792], [5.281, 9.988, 16.475], [5.805, 4.874, 16.093], [6.642, 1.371, 20.636], [5.211, 1.703, 13.06], [0.069, 10.785, 16.332], [6.081, 7.555, 13.096]]}, "run_times": ["melt and quench of 2 cells with the learned potential PET-MAD, 64 runs (163 atoms): 2,901 to 10,385 s each on 4 vCPUs (AMD EPYC, Intel Xeon).", "r²SCAN relaxation, 127 runs (163 atoms): 127 to 1,508 s each on 16 vCPUs (AMD EPYC, Intel Xeon).", "HSE06 single point, 4 runs (163 atoms): 476 to 915 s each on 16 vCPUs (AMD EPYC, Intel Xeon)."]}